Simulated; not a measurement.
{"formula": "Pb2MnO4", "space_group": "P-42_1c", "property": "relaxed structure and ground state", "method": {"name": "B3LYP", "program": "dft", "in_general": "The crystal is relaxed with density functional theory in a plane-wave PAW code, using B3LYP, a hybrid functional that was fitted to molecules, with a fifth of exact exchange, with spin. DFT starts from a learned potential's guess (PET-MAD or PET-OMat) where that lies near the starting structure, and from the starting structure too where the guess goes far. A few collinear magnetic orders are tried wherever a moment survives, and the relaxation keeps the starting symmetry unless such an order lowers it. All this is at 0 K, for perfectly ordered crystals, without zero-point energy, spin–orbit coupling, a Hubbard U or long-range dispersion forces. Here r²SCAN relaxes each crystal first and searches its magnetic orders. B3LYP then relaxes it again on a coarser k-mesh, and its energy is corrected to the usual mesh by the change that r²SCAN shows between the two. In HSE06, where we tested it, that leaves an error of about 2 meV per atom in an insulator, and up to 20 in a metal. Where both functionals give a crystal no moments and a gap of over 0.15 eV, and r²SCAN shows that the coarser mesh displaces its structure, that is corrected in the same way.", "caveats": ["Spin–orbit coupling, which is left out, may narrow this gap. In our tests on 186 insulators with lead, pooled over methods from PBE and r²SCAN to hybrids and G₀W₀, it took 0.3 eV off the gap in the median, and up to 1.4."]}, "values": {"volume_Å3_per_atom": 16.08, "density_g_per_cm3": 7.87, "formation_energy_eV_per_atom": -1.509, "band_gap_eV": 2.9, "least_direct_gap_eV": 3.08, "magnetic_order": "antiferromagnetic", "net_spin_moment_μB_per_formula_unit": 0.0, "largest_atomic_spin_moment_μB": 2.57}, "structure": {"cell": {"a": 13.17, "c": 5.192}, "sites": [["Pb", "8e", -0.0024, 0.3252, 0.2062], ["Pb", "8e", 0.0762, 0.129, 0.7528], ["Mn", "8e", 0.197, 0.7733, 0.7642], ["O", "8e", 0.0627, 0.7756, 0.8968], ["O", "8e", 0.0884, 0.1911, 0.3446], ["O", "8e", 0.1471, 0.7211, 0.4401], ["O", "8e", 0.1761, 0.2556, 0.9223]], "relaxed_in": "B3LYP", "starting_structure": "a measured one from the Crystallography Open Database", "before_relaxation": {"space_group": "P-42_1c", "cell": {"a": 12.773, "c": 5.142}, "sites": [["Pb", "8e", 0.007, 0.3308, 0.2039], ["Pb", "8e", 0.0776, 0.1221, 0.7563], ["Mn", "8e", 0.1959, 0.7719, 0.7633], ["O", "8e", 0.055, 0.772, 0.928], ["O", "8e", 0.082, 0.186, 0.38], ["O", "8e", 0.138, 0.713, 0.445], ["O", "8e", 0.165, 0.251, 0.945]]}}, "measured": ["Measured at an unlisted temperature: a = 12.773 Å and c = 5.142 Å (Teichert and Müller-Buschbaum, Zeitschrift für anorganische und allgemeine Chemie, 1991; COD 2002499). The relaxed volume is 7.3% larger. In the measured cell, the relaxed fractional coordinates put every atom within 0.21 Å of its measured place. One Mn atom's 6 nearest O in the measured crystal lie at a mean of 1.97 Å, and in the relaxed one the same atoms lie at a mean of 1.92 Å. Either the calculation or the measurement may be at fault, since published coordinates are often much less sure than the cell."], "notes_on_the_results": {"notes": ["Relaxed Pb₂MnO₄: space group P-42_1c, 56 atoms in the primitive cell, 16.08 Å³ per atom, 7.87 g/cm³", "Neighbours: Pb1 has 4 O (3 at 2.23 to 2.34 and 1 at 2.92 Å) [PbO₃ trigonal pyramid; 1 more O at 3.22 Å]. Pb2 has 5 O (3 at 2.28 to 2.34 and 2 at 2.81 to 2.86 Å) [2 more O at 3.18 to 3.28 Å]. Mn has 6 O at 1.90 to 1.95 Å [MnO₆ octahedron, angles 79 to 99°]. O1 has 1 Mn at 1.90 Å and 3 Pb (1 at 2.23, 1 at 2.34 and 1 at 2.81 Å). O2 has 1 Mn at 1.91 Å and 2 Pb at 2.25 and 2.28 Å. O3 and O4 have 2 Mn at 1.92 to 1.95 Å (100° apart) and 2 Pb (1 at 2.30 to 2.34 and 1 at 2.86 to 2.92 Å). The shortest Mn–Mn distance is 2.96 Å, Pb–Mn 3.32 Å and Pb–Pb 3.65 Å.", "DFT ends in this structure both from the starting structure and from a learned potential's guess. Those two relaxations were in r²SCAN, from whose result B3LYP went on.", "Formation energy: −1.509 eV per atom, from fcc Pb (space group Fm-3m), antiferromagnetic δ-Mn (space group Im-3m, not its usual form) and O₂ molecules.", "Magnetism: undecided, since the lowest states are too close to rank with confidence. One has a net moment of 0.7 μB per formula unit, and the results here are for another, which is antiferromagnetic, with no net moment. That doubt is from r²SCAN's search. Spins are opposed in all of the Mn–Mn pairs at 2.96 Å. The spins form alternating (001) layers, 2.6 Å apart. The moments within atomic spheres, whose radii are about 0.4 of each atom's shortest bond and so grow with it, are Mn ±2.57 μB. r²SCAN searched the magnetic orders from 24 collinear starts, and its best with opposed spins was then relaxed in B3LYP, as were parallel spins. In B3LYP it lies 6.3 meV per Mn below them. In r²SCAN itself, the best order with opposed spins lies 3.2 meV per Mn below parallel spins.", "r²SCAN had relaxed the crystal to 15.21 Å³ per atom.", "Band gap (B3LYP): 2.90 eV, indirect, from Γ to a point near k = (0, 0, 0.37). The least direct gap is 3.08 eV, at a point near k = (0, 0, 0.33). Spin–orbit coupling, which is left out, may narrow this gap. In our tests on 186 insulators with lead, pooled over methods from PBE and r²SCAN to hybrids and G₀W₀, it took 0.3 eV off the gap in the median, and up to 1.4. On this structure r²SCAN's gap is 1.73 eV, and its least direct gap is 1.87 eV. Here k is in the reciprocal axes of the conventional cell."]}, "run_times": {"this_calculation": ["The learned potential PET-OMat, first guess at the structure, which DFT may not use (56 atoms): 12 s on 4 vCPUs (AMD EPYC).", "r²SCAN single point, 29 runs (56 atoms, spin-polarised): from 16 s (8 k-points, light settings) to 3.6 min (63 k-points) on 16 vCPUs, summing to 21 min.", "r²SCAN single point, 4 runs (56 atoms): from 53 s (8 k-points, light settings) to 2.4 min (4 k-points, spin-polarised) on 4 vCPUs (Intel Xeon), summing to 6.6 min.", "r²SCAN relaxation, 4 runs (56 atoms, 12 k-points, spin-polarised): from 54 s to 2.4 min (both of those: 5 steps) on 16 vCPUs, summing to 5.7 min.", "B3LYP single point, 3 runs (56 atoms, 4 k-points, spin-polarised): 71 s to 1.9 min each on 32 vCPUs, summing to 4.4 min.", "PBEsol+U single point, 3 runs (56 atoms, 4 k-points, spin-polarised): 2.5 to 2.6 min each on 4 vCPUs (Intel Xeon), summing to 7.6 min.", "B3LYP single point, 3 runs (56 atoms, 4 k-points, spin-polarised): 6.0 to 16 min each on 32 vCPUs (Intel Xeon), summing to 36 min.", "B3LYP relaxation, 2 runs (56 atoms, 4 k-points, spin-polarised, 6 steps): 3.1 to 9.0 min each on 32 vCPUs.", "r²SCAN single point with band energies, 3 runs (56 atoms, 63 k-points, spin-polarised): from 6.1 min (bands at 17 k-points) to 10 min (bands at 51 k-points) on 16 vCPUs (Intel Xeon), summing to 23 min.", "B3LYP single point with band energies (56 atoms, 6 k-points, bands at 1 k-point, spin-polarised): 6.4 min on 32 vCPUs (Intel Xeon).", "Together these used 46 vCPU-hours."]}}